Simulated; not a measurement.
{"formula": "LaCrSbO6", "space_group": "Cc", "property": "band gap and magnetic moments under pressure", "method": {"name": "r²SCAN+U (U = 1 eV on Cr), from cells of slightly less and more volume with the shape and atoms relaxed, at 0 K", "program": "dft", "known_error": "In our tests of r²SCAN on nine mostly stiff crystals without moments, the gap's dE/d ln V was on average 1.0 eV from the measured one and its dE/dP 7 meV per GPa, though a soft crystal's error per GPa can be many times that, and those tests say nothing of a magnet's slopes."}, "notes": ["The slopes leave out spin–orbit coupling, which can change them.", "The remaining notes are on the crystal's structure and ground state.", "In our tests on oxides, the gap in r²SCAN with a U missed measured ones by 0.5 eV on average, and was about as often too wide as too narrow.", "r²SCAN+U can choose the wrong magnetic order, or give one to a crystal that really has none.", "With a U, an order of the d orbitals can distort a crystal far more than it really does."], "caution": "Some of these results are doubtful; see the notes after them.", "structure": {"cell": {"a": 5.131, "b": 8.992, "c": 10.411, "beta": 90.74}, "sites": [["La", "4a", 0, 0.0049, 0], ["Cr", "4a", 0.0004, 0.3355, 0.2501], ["Sb", "4a", 0.0109, 0.3356, 0.75], ["O", "4a", 0.1355, 0.4978, 0.1439], ["O", "4a", 0.1896, 0.1875, 0.1474], ["O", "4a", 0.2118, 0.1878, 0.6447], ["O", "4a", 0.322, 0.3127, 0.3525], ["O", "4a", 0.3288, 0.3145, 0.8561], ["O", "4a", 0.3933, 0.0109, 0.8548]], "relaxed_in": "r²SCAN+U (U = 1 eV on Cr)", "starting_structure": "a calculated one from the Alexandria database"}, "values": {"gap_slope_with_pressure_meV_per_GPa": -3.8, "gap_slope_with_log_volume_eV": 0.52, "least_direct_gap_slope_with_log_volume_eV": 0.5, "log_moment_slope_with_log_volume": 0.4, "hydrostatic_bulk_modulus_GPa": 139}, "ground_state": {"method": "r²SCAN+U", "program": "dft", "energy_above_hull_meV_per_atom": 22, "band_gap_eV": 1.14, "band_gap_with_spin_orbit_eV": 1.13, "magnetic_order": "antiferromagnetic"}, "notes_on_the_results": {"notes": ["With 2% less and more volume (steps of 0.02 in ln V), and the shape and atoms relaxed, in the same magnetic order, the pressure changes by +2.89 and −2.66 GPa, which is a bulk modulus of 139 GPa. Each 1% of volume changes a by 0.23%, b by 0.22% and c by 0.55%, and the angles too.", "The r²SCAN+U gap changes by −10 meV when squeezed and by +11 meV when stretched, so dE/d ln V is 0.52 eV and dE/dP is −3.8 meV per GPa.", "The least direct gap changes by −9 meV when squeezed and by +11 meV when stretched, so its dE/d ln V is 0.50 eV and its dE/dP is −3.6 meV per GPa.", "The integral of the spin density's size, which is 0.27 μB per atom, changes by −0.78% when squeezed and by +0.81% when stretched, so d ln m/d ln V is 0.40.", "A slope of under 1 eV in the volume is within the method's error, so even its sign is unsure.", "The remaining notes are on the crystal's structure and ground state.", "The crystal's relaxation began in space group P-31c with 18 atoms in the primitive cell, and didn't keep that symmetry.", "Learned potentials relaxed some other structures of this formula and put them higher, and DFT didn't calculate them, so one may still be lower."]}, "run_times": {"this_property": ["r²SCAN+U relaxation in a fixed cell, 7 runs (36 atoms, 90 k-points, spin-polarised): from 2.2 min (6 steps) to 4.6 min (7 steps) on 16 vCPUs (AMD EPYC), summing to 23 min.", "r²SCAN+U single point with band energies, 3 runs (36 atoms, 90 k-points, bands at 57 k-points, spin-polarised): 84 s to 1.9 min each on 16 vCPUs (AMD EPYC), summing to 5.2 min.", "Together these used 7.4 vCPU-hours."]}}